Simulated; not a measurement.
{"formula": "Na2HfSeS2", "space_group": "C2/m", "property": "relaxed structure and formation energy", "method": {"name": "r²SCAN", "program": "dft", "known_error": "On compounds other than oxides and halides in our tests, it missed measured formation enthalpies by 0.06 eV per atom and volumes by 1.6% on average. Its competing phases and elements may have used any of our builds. Put on one zero, their energies agreed within 0.13 meV per atom in nine of ten, but about one magnetic run in fifty ended in another state."}, "notes": ["A learned potential took the relaxation's first steps, and DFT finished it. No distortion of lower symmetry was looked for, except any that an order of spins or orbitals brings, so the crystal may be unstable against one.", "The values with spin–orbit coupling rest on a further run, with no atom moved. All the others leave it out.", "The hull is built from a list of measured and predicted phases of these elements, in the same method. Most of those were relaxed by a learned potential and then loosely by DFT, which in a few left the potential's cell as it was.", "In our tests the cohesive energies of 22 transition metals missed by 0.4 eV per atom on average, and a compound carries its elements' errors in proportion.", "A label such as Na1 counts that element's sites, in the structure's order.", "The formation energy is relative to bcc Na, hcp Hf, trigonal Se and orthorhombic S₈.", "Our list of phases has no other structure of this formula, so none was compared.", "The gap in r²SCAN is typically 20 to 30% too narrow, by our tests."], "structure": {"cell": {"a": 6.683, "b": 11.746, "c": 7.074, "beta": 109.07}, "sites": [["Na", "2a", 0, 0, 0], ["Na", "2d", 0, 0.5, 0.5], ["Na", "4g", 0, 0.3364, 0], ["Hf", "4h", 0, 0.1745, 0.5], ["Se", "4i", 0.2189, 0, 0.7269], ["S", "8j", 0.243, 0.1821, 0.2833]], "relaxed_in": "r²SCAN", "before_relaxation": {"source": "a calculated one from the Open Quantum Materials Database", "space_group": "C2/m", "cell": {"a": 6.685, "b": 11.765, "c": 7.092, "beta": 109.02}, "sites": [["Na", "2a", 0, 0, 0], ["Na", "2d", 0, 0.5, 0.5], ["Na", "4g", 0, 0.3372, 0], ["Hf", "4h", 0, 0.1757, 0.5], ["Se", "4i", 0.2172, 0, 0.7258], ["S", "8j", 0.242, 0.1825, 0.2827]]}}, "values": {"formation_energy_eV_per_atom": -1.654, "energy_above_hull_meV_per_atom": 5, "cohesive_energy_eV_per_atom": 4.48, "band_gap_eV": 2.31, "gap_is_direct": false, "least_direct_gap_eV": 2.55, "density_g_per_cm3": 4.65, "volume_Å3_per_atom": 21.87, "magnetic_order": "none", "formation_energy_with_spin_orbit_eV_per_atom": -1.652, "band_gap_with_spin_orbit_eV": 2.23, "least_direct_gap_with_spin_orbit_eV": 2.52, "dimensions_of_bonding": 3, "is_polar": false, "nearest_neighbours_Å": {"Hf–S": 2.53, "Hf–Se": 2.72, "Na–Se": 2.78, "Na–S": 2.79}, "neighbours": {"Na1": "2 Se at 2.78 Å and 4 S at 3.02 Å [NaSe₂S₄ octahedron, angles 80 to 100°]", "Na2": "2 Se at 2.84 Å and 4 S at 2.86 Å [NaSe₂S₄ octahedron, angles 83 to 97°]", "Na3": "4 S (2 at 2.79 and 2 at 3.04 Å) and 2 Se at 2.93 Å [NaS₄Se₂ octahedron, angles 79 to 99°]", "Hf": "4 S (2 at 2.53 and 2 at 2.57 Å) and 2 Se at 2.72 Å [HfS₄Se₂ octahedron, angles 82 to 97°]", "Se": "2 Hf at 2.72 Å and 4 Na (1 at 2.78, 1 at 2.84 and 2 at 2.93 Å)", "S": "2 Hf at 2.53 and 2.57 Å and 4 Na at 2.79 to 3.04 Å"}, "shortest_distances_of_other_pairs_Å": {"Hf–Hf": 3.78, "Na–Hf": 3.82, "Na–Na": 3.84}, "lowest_mixture_of_other_formulas": [{"formula": "Na2HfS3", "space_group": "C2/m", "share_of_atoms": 0.667, "formation_energy_eV_per_atom": -1.72, "structure_is_by_analogy": true}, {"formula": "Na2HfSe3", "space_group": "C2/m", "share_of_atoms": 0.333, "formation_energy_eV_per_atom": -1.535, "structure_is_by_analogy": true}], "energy_above_that_mixture_meV_per_atom": 5}, "notes_on_the_results": {"notes": ["Through their 2 Se and 4 S, Na1 and Na3 each share edges with 8 Na and 4 Hf, and corners with 2 Na (Na–Se/S–Na 168 to 171°) and 4 Hf. Through its 2 Se and 4 S, Na2 shares edges with 6 Na and 6 Hf, and corners with 6 Na (Na–Se/S–Na 168 to 171°). Through its 2 Se and 4 S, Hf shares edges with 9 Na and 3 Hf, and corners with 6 Na.", "No moments survive from a start with parallel spins.", "The band gap is indirect, from Γ to a point near k = (0.54, 0.04, −0.33). The least direct gap lies at the zone-boundary point k = (0.5, 0.5, −0.5). Here k is in the reciprocal axes of the conventional cell."]}, "run_times": {"relaxation_and_ground_state": ["The learned potential PET-MAD, first guess at the structure, which DFT may not use (12 atoms): 18 s on 4 vCPUs (Intel Xeon).", "r²SCAN single point, 3 runs (12 atoms): from 9 s (3×3×3 k-mesh) to 31 s (160 k-points) on 4 vCPUs (Intel Xeon), summing to 58 s.", "r²SCAN relaxation (12 atoms, 36 k-points, 5 steps): 25 s on 4 vCPUs (Intel Xeon).", "r²SCAN single point with band energies (12 atoms, 36 k-points, bands at 69 k-points): 8 s on 16 vCPUs (Intel Xeon).", "r²SCAN single point with band energies, 2 runs (12 atoms, 36 k-points): 15 s (bands at 17 k-points) and 20 s (bands at 35 k-points) on 4 vCPUs (Intel Xeon).", "r²SCAN+SOC single point with band energies (12 atoms, 3×3×3 k-mesh, bands at 12 k-points): 11 s on 16 vCPUs (Intel Xeon).", "Together these used 14 vCPU-minutes."]}}